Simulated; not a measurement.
{"material": "amorphous SiO₂/largely crystalline HfO₂ with an oxide layer of Ce, at 3.6×10¹⁴ cations/cm²", "family": "thinner and thicker dipole layers between amorphous silica and largely crystalline hafnia", "design": {"dopant": "Ce", "codopant": null, "share": 50, "cations": 4}, "added_cations_1e14_per_cm2": {"Ce": 3.63}, "method": "Learned potentials made this structure. NEP89 quenched the two films, and PET-MAD relaxed them, and then, with every mass set to 25 u, melted the middle of the stack at 5000 K, held it at 3200 K for 4.5 ps, cooled it to 1400 K in 9 ps and then to 100 K, and relaxed it. r²SCAN at 500 eV (PAW, Γ point, dipole correction) then relaxed it for up to 12 steps, towards 0.12 eV/Å. Atoms tagged 0 stayed where the potentials put them, and those tagged 2 moved as one body. The undoped stacks' and crystalline oxides' values were calculated beforehand in the DFT code, with the same PAW files. A threshold shift is the vacuum step of a blank, which is the same stack with a layer of HfO₂, less this stack's. The blank's layer has as many cations as this one. What HSE06 adds to the blank is taken from a blank with eight. No cell was tested for whether bonds still join the silica to the hafnia.", "check_against_measurements": "At this dose the method failed its check. With La, Al and Y, mean shifts from the blank were 0.165 V off, where predicting no shift gives 0.166, though the three came out in the measured order. From the stack with no layer, which wasn't the check's zero, they were 0.05 V off. The measured values were interpolated or scaled from other doses, and the other elements and quantities are unchecked at this one. No measured shift was compared for Ce.", "limits": "There is no silicon channel, gate metal or fixed charge, and the layer was put at the interface by hand. The potentials have no explicit long-range electrostatics. PET-MAD's energies favour large dipoles more than r²SCAN's do, so it probably exaggerates differences between layers. The slab's free faces can set its gap. The melt's height is fixed by an assumed volume for each oxide, which the added thickness mostly repeats.", "note": "This is one small glass. Its step scatters from glass to glass by 0.6 to 1.2 V, depending on the layer, so only the mean of many is a prediction. A state's shares are as the DFT code divides it among the atoms, and another division would give other shares.", "zero_of_the_shifts": "The blank only adds HfO₂ to HfO₂, which should shift nothing, yet its vacuum step lies 0.21 ± 0.05 V from that of the stack with no layer, for an unknown cause. So the zero of these shifts is unsure by about that much, and those from the blank were mostly more negative than the measured ones.", "threshold_shift_of_all_cells_V": {"mean": -0.343, "standard_error": 0.061, "cells": 125, "mean_from_the_stack_with_no_layer": -0.133}, "r2SCAN": {"vacuum_step_hafnia_less_silica_eV": -1.071, "slab_gap_eV": 1.494, "highest_filled_state_shares": {"O": 0.95, "Si": 0.0, "Hf": 0.04, "Ce": 0.0}, "lowest_empty_state_shares": {"O": 0.03, "Si": 0.0, "Hf": 0.0, "Ce": 0.97}, "threshold_shift_V": -0.804, "largest_force_left_eV_per_angstrom": 0.221, "dopants": {"Ce": {"effective_coordination_number": 4.15, "oxygen_bond_angstrom": 2.171, "share_of_its_oxygens_on_Si": 0.59, "share_of_its_oxygens_on_Hf": 0.59}}, "Si_O_Si_bridges": 40, "oxygens_on_one_Si": 17, "O_O_bonds": 0}, "structure_from_the_learned_potentials": {"cell_angstrom": [10.5, 10.5, 28.0], "elements": "O Si Si Si O O O Si O O O Si Si O Si O Si Si Si O Si O O Si O O O Si Si O O O O O Si O O Si O O Si O O O O Si O O Si O O O O Si O Si O O O Si Si O O Si O O O O O O O O Hf O O Hf O O O O Hf O O Hf Hf O Hf O O O Hf O Hf O O O O O Hf O Hf O O O Hf O O Hf O O Hf Hf O O Hf O O O O Hf Hf O O O O Hf O Hf O O Hf O O O Hf O O O Hf O Hf O O Hf O Ce Ce Ce O O O Ce O O O O", "tags": "111000111110010001101110010110011100010110000011001010110000011100100001212122111212211222111112212121112212111121222211221111222212112222221121111111111111", "positions_angstrom": [[1.968, 2.676, 11.09], [0.731, 3.784, 11.101], [6.593, 7.167, 8.993], [1.159, 3.825, 5.815], [6.919, 7.622, 5.831], [6.469, 1.469, 6.052], [7.592, 6.144, 9.802], [7.806, 6.095, 11.416], [9.965, 3.339, 12.06], [9.795, 0.682, 9.99], [3.76, 8.889, 11.065], [8.874, 3.632, 6.14], [10.361, 4.846, 8.316], [8.157, 2.633, 10.176], [3.841, 4.795, 5.619], [1.033, 4.197, 7.402], [7.846, 0.888, 6.729], [8.209, 1.044, 9.811], [3.329, 10.038, 10.049], [4.77, 3.497, 5.22], [9.464, 6.56, 13.678], [3.357, 5.116, 13.803], [0.67, 2.412, 14.719], [8.081, 8.376, 6.714], [1.217, 0.791, 8.052], [6.673, 6.942, 12.176], [1.856, 8.238, 7.232], [5.738, 7.715, 15.915], [0.512, 10.453, 9.244], [8.982, 2.022, 6.434], [10.392, 9.069, 8.684], [8.694, 5.276, 14.346], [5.722, 7.956, 10.054], [4.352, 6.878, 12.242], [2.26, 1.358, 6.949], [3.602, 4.779, 7.218], [3.718, 9.927, 8.442], [8.361, 3.109, 11.721], [2.317, 4.683, 5.026], [4.656, 2.735, 12.13], [3.591, 2.566, 10.907], [7.567, 8.204, 8.274], [1.594, 2.268, 5.8], [10.159, 4.002, 5.189], [4.715, 6.122, 5.297], [6.066, 3.047, 6.103], [1.441, 5.159, 11.496], [7.147, 0.306, 10.746], [0.318, 7.854, 7.708], [0.245, 6.421, 8.482], [1.723, 10.138, 10.262], [8.157, 9.908, 6.173], [9.964, 0.273, 13.674], [4.162, 3.597, 8.16], [7.522, 4.527, 11.848], [5.262, 8.126, 11.609], [7.372, 3.883, 5.579], [3.384, 2.216, 7.761], [7.768, 0.681, 8.315], [3.17, 9.232, 7.066], [5.41, 7.195, 6.307], [4.028, 3.676, 9.767], [9.277, 6.47, 12.026], [0.48, 0.807, 14.827], [5.585, 6.609, 7.822], [2.811, 0.039, 6.172], [4.02, 0.973, 10.579], [9.612, 7.793, 6.587], [8.996, 4.578, 7.463], [4.389, 8.449, 6.375], [5.712, 3.369, 7.675], [5.792, 9.405, 12.472], [4.043, 0.162, 22.545], [1.958, 0.174, 15.055], [5.515, 0.163, 21.16], [5.942, 0.93, 12.203], [2.75, 8.919, 22.917], [8.035, 7.161, 20.966], [1.269, 4.577, 16.876], [6.499, 1.933, 19.347], [5.592, 3.807, 18.922], [8.038, 3.662, 20.967], [4.963, 0.23, 17.665], [4.043, 3.662, 22.548], [6.627, 5.415, 21.451], [3.776, 9.032, 19.327], [2.476, 8.877, 15.759], [5.51, 7.163, 21.158], [10.444, 1.912, 22.968], [10.443, 8.913, 22.97], [3.281, 0.391, 18.831], [4.35, 8.4, 15.496], [2.355, 3.733, 18.712], [6.517, 8.762, 19.386], [3.971, 2.583, 18.168], [2.789, 0.163, 20.959], [5.191, 8.911, 22.973], [10.141, 7.695, 18.72], [9.295, 3.662, 22.548], [8.473, 9.426, 18.074], [1.376, 5.417, 21.446], [0.613, 8.083, 16.355], [6.182, 3.684, 14.676], [1.861, 10.063, 17.73], [1.38, 1.914, 21.445], [0.259, 7.166, 21.155], [9.062, 8.033, 14.143], [6.63, 1.912, 21.453], [6.586, 5.582, 19.371], [10.031, 0.293, 16.122], [6.816, 0.14, 18.438], [7.996, 7.41, 18.758], [5.515, 3.663, 21.161], [1.29, 5.376, 19.348], [1.379, 8.915, 21.443], [0.264, 0.164, 21.154], [10.441, 5.414, 22.97], [5.188, 5.414, 22.974], [7.614, 2.048, 12.669], [7.502, 4.928, 15.996], [9.293, 7.163, 22.547], [8.041, 0.156, 20.967], [6.341, 3.751, 17.16], [6.101, 6.333, 15.123], [3.961, 5.072, 18.928], [10.418, 9.476, 17.573], [2.787, 3.665, 20.964], [9.298, 0.16, 22.547], [8.001, 5.415, 22.921], [8.004, 1.915, 22.922], [0.951, 6.471, 17.702], [2.747, 5.419, 22.917], [8.376, 6.277, 17.208], [1.714, 1.919, 19.297], [6.628, 8.913, 21.451], [2.783, 7.172, 20.961], [0.262, 3.665, 21.155], [2.751, 1.916, 22.916], [4.04, 7.164, 22.546], [5.191, 1.912, 22.973], [4.349, 7.21, 18.983], [2.027, 8.217, 13.994], [8.001, 8.912, 22.924], [0.051, 4.166, 15.234], [6.0, 0.765, 14.237], [2.224, 6.7, 12.697], [5.294, 5.038, 13.287], [5.582, 1.907, 15.923], [2.748, 7.229, 17.624], [6.925, 8.802, 15.762], [7.275, 0.974, 16.643], [8.169, 9.981, 14.572], [10.475, 4.038, 9.687], [5.678, 7.276, 17.492], [9.055, 3.695, 16.298], [0.455, 5.97, 14.125]]}, "structure_after_r2SCAN": {"cell_angstrom": [10.5, 10.5, 28.0], "elements": "O Si Si Si O O O Si O O O Si Si O Si O Si Si Si O Si O O Si O O O Si Si O O O O O Si O O Si O O Si O O O O Si O O Si O O O O Si O Si O O O Si Si O O Si O O O O O O O O Hf O O Hf O O O O Hf O O Hf Hf O Hf O O O Hf O Hf O O O O O Hf O Hf O O O Hf O O Hf O O Hf Hf O O Hf O O O O Hf Hf O O O O Hf O Hf O O Hf O O O Hf O O O Hf O Hf O O Hf O Ce Ce Ce O O O Ce O O O O", "tags": "111000111110010001101110010110011100010110000011001010110000011100100001212122111212211222111112212121112212111121222211221111222212112222221121111111111111", "positions_angstrom": [[1.853, 2.82, 11.126], [0.562, 3.863, 11.174], [6.543, 7.208, 9.007], [1.159, 3.825, 5.815], [6.919, 7.622, 5.831], [6.469, 1.469, 6.052], [7.506, 6.145, 9.809], [7.649, 6.012, 11.413], [9.787, 3.329, 12.082], [9.76, 0.63, 10.017], [4.14, 9.475, 11.225], [8.874, 3.632, 6.14], [10.361, 4.846, 8.316], [8.102, 2.589, 10.181], [3.841, 4.795, 5.619], [1.033, 4.197, 7.402], [7.846, 0.888, 6.729], [8.159, 0.999, 9.827], [3.376, 10.228, 10.02], [4.77, 3.497, 5.22], [9.15, 6.514, 13.759], [3.188, 5.17, 13.865], [0.074, 2.514, 14.964], [8.081, 8.376, 6.714], [1.217, 0.791, 8.052], [6.481, 6.836, 12.166], [1.856, 8.238, 7.232], [5.264, 7.959, 15.954], [0.511, 10.449, 9.256], [8.982, 2.022, 6.434], [10.392, 9.069, 8.684], [8.252, 5.38, 14.53], [5.634, 7.943, 10.09], [4.128, 7.17, 12.326], [2.26, 1.358, 6.949], [3.602, 4.779, 7.218], [3.718, 9.927, 8.442], [8.195, 3.056, 11.733], [2.317, 4.683, 5.026], [4.493, 2.856, 12.144], [3.464, 2.759, 10.894], [7.567, 8.204, 8.274], [1.594, 2.268, 5.8], [10.159, 4.002, 5.189], [4.715, 6.122, 5.297], [6.066, 3.047, 6.103], [1.182, 5.256, 11.65], [6.998, 0.329, 10.71], [0.318, 7.854, 7.708], [0.245, 6.421, 8.482], [1.764, 10.117, 10.253], [8.157, 9.908, 6.173], [9.66, 0.313, 13.637], [4.162, 3.597, 8.16], [7.334, 4.461, 11.832], [5.292, 8.198, 11.694], [7.372, 3.883, 5.579], [3.384, 2.216, 7.761], [7.768, 0.681, 8.315], [3.17, 9.232, 7.066], [5.41, 7.195, 6.307], [3.934, 3.833, 9.742], [9.066, 6.376, 12.106], [-0.096, 0.897, 14.955], [5.585, 6.609, 7.822], [2.811, 0.039, 6.172], [3.916, 1.251, 10.387], [9.612, 7.793, 6.587], [8.996, 4.578, 7.463], [4.389, 8.449, 6.375], [5.712, 3.369, 7.675], [6.116, 9.323, 12.628], [3.181, 0.604, 22.717], [1.358, 0.292, 15.379], [4.653, 0.606, 21.332], [5.69, 0.934, 12.131], [1.888, 9.362, 23.089], [7.173, 7.604, 21.138], [0.614, 4.903, 17.097], [5.706, 2.353, 19.523], [4.821, 4.195, 19.03], [7.176, 4.105, 21.139], [4.176, 0.648, 17.797], [3.181, 4.105, 22.72], [5.765, 5.858, 21.624], [3.002, 9.426, 19.441], [1.918, 8.961, 15.934], [4.648, 7.606, 21.33], [9.582, 2.355, 23.14], [9.581, 9.356, 23.143], [2.43, 0.793, 19.036], [3.846, 8.612, 15.548], [1.606, 4.143, 18.96], [5.62, 9.111, 19.549], [3.2, 2.959, 18.533], [1.928, 0.606, 21.132], [4.329, 9.354, 23.145], [9.356, 7.993, 18.794], [8.433, 4.105, 22.72], [7.655, 9.772, 18.318], [0.514, 5.86, 21.618], [-0.043, 8.372, 16.489], [5.88, 3.815, 14.731], [0.85, 10.464, 18.184], [0.518, 2.357, 21.617], [-0.603, 7.608, 21.327], [8.76, 8.018, 14.106], [5.768, 2.355, 21.625], [5.76, 6.057, 19.524], [9.247, 0.402, 16.056], [5.994, 0.526, 18.676], [7.166, 7.742, 18.889], [4.653, 4.106, 21.333], [0.532, 5.817, 19.534], [0.517, 9.358, 21.616], [-0.598, 0.607, 21.326], [9.579, 5.857, 23.143], [4.326, 5.856, 23.146], [7.364, 2.018, 12.646], [6.951, 5.099, 16.222], [8.431, 7.606, 22.72], [7.179, 0.599, 21.14], [5.514, 4.093, 17.226], [5.604, 6.52, 15.221], [3.229, 5.531, 19.089], [9.58, 9.754, 17.67], [1.926, 4.108, 21.136], [8.436, 0.603, 22.719], [7.139, 5.858, 23.094], [7.142, 2.358, 23.095], [0.268, 6.834, 17.864], [1.886, 5.861, 23.089], [7.665, 6.515, 17.411], [0.885, 2.36, 19.496], [5.766, 9.356, 21.623], [1.921, 7.615, 21.134], [-0.6, 4.108, 21.328], [1.889, 2.358, 23.088], [3.178, 7.607, 22.718], [4.329, 2.355, 23.146], [3.76, 7.649, 19.107], [1.502, 8.235, 14.2], [7.139, 9.355, 23.096], [-0.52, 4.269, 15.509], [5.518, 0.915, 14.147], [2.004, 6.701, 12.965], [5.144, 5.159, 13.308], [5.024, 2.049, 15.876], [2.119, 7.61, 17.683], [6.503, 8.979, 15.689], [6.544, 1.343, 16.928], [7.772, 9.888, 14.263], [10.403, 4.082, 9.712], [5.169, 7.695, 17.577], [8.459, 3.867, 16.586], [0.096, 5.909, 14.263]]}, "run_times": ["melt and quench of 2 cells with the learned potential PET-MAD, 64 runs (156 atoms): 2,606 to 5,207 s each on 4 vCPUs (AMD EPYC, Intel Xeon).", "r²SCAN relaxation, 128 runs (156 atoms): 310 to 4,120 s each on 16 vCPUs (AMD EPYC, Intel Xeon).", "HSE06 single point, 4 runs (156 atoms): 414 to 1,351 s each on 16 vCPUs (AMD EPYC)."]}